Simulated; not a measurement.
{"formula": "Ca4BiSbI2", "space_group": "P2/m", "property": "electric field gradients and quadrupole couplings", "method": {"name": "r²SCAN+rVV10", "program": "dft", "known_error": "In our tests on 74 crystals, 83 quadrupole couplings of various elements lay typically 10% from the measured ones, and within 25% four times in five, though small ones can be far off."}, "notes": ["The gradients are for atoms at rest. Vzz is the tensor's principal value of largest size. A coupling is the size of eQVzz/h, for the isotope's tabulated quadrupole moment Q (Stone, IAEA, INDC(NDS)-0833, 2021, and for Bi arXiv:2503.19488). A site's number counts its element's sites in the structure's order. The gradients are calculated with harder PAW data than usual, which can change the gradients at elements other than Bi by about a tenth.", "Spin–orbit coupling is left out, which can move the gradients at and beside Bi, Sb and I. In our tests it moved some heavy elements' by next to nothing, and Bi's in Bi₂Se₃ by over half.", "The remaining notes are on the crystal's structure and ground state.", "Without spin–orbit coupling, the gap in r²SCAN+rVV10 of a compound of Pb, Bi or Po can be far wider than the real one, as it is in PbTe and Bi₂Te₃.", "With spin–orbit coupling a gap in r²SCAN+rVV10 is usually too narrow, so it needn't be nearer the real one than the gap without."], "values": {"sites": {"Ca1": {"Vzz_1e21_V_per_m2": 1.6, "asymmetry": 0.1, "isotope": "43Ca", "quadrupole_coupling_size_MHz": 1.58, "highest_NQR_line_MHz": 0.338}, "Ca2": {"Vzz_1e21_V_per_m2": 1.58, "asymmetry": 0.1, "isotope": "43Ca", "quadrupole_coupling_size_MHz": 1.56, "highest_NQR_line_MHz": 0.334}, "Bi": {"Vzz_1e21_V_per_m2": 11.2, "asymmetry": 0.13, "Vzz_axis": "at 59° to its shortest bond (to Ca)", "isotope": "209Bi", "quadrupole_coupling_size_MHz": 115, "highest_NQR_line_MHz": 19.1}, "Sb": {"Vzz_1e21_V_per_m2": 5.15, "asymmetry": 0.13, "isotope": "121Sb", "quadrupole_coupling_size_MHz": 67.6, "highest_NQR_line_MHz": 20.2}, "I1": {"Vzz_1e21_V_per_m2": -5.28, "asymmetry": 0.19, "isotope": "127I", "quadrupole_coupling_size_MHz": 87.8, "highest_NQR_line_MHz": 26.2}, "I2": {"Vzz_1e21_V_per_m2": -4.58, "asymmetry": 0.2, "isotope": "127I", "quadrupole_coupling_size_MHz": 76.2, "highest_NQR_line_MHz": 22.7}}}, "structure": {"cell": {"a": 7.931, "b": 4.627, "c": 8.016, "beta": 109.69}, "sites": [["Ca", "2m", 0.209, 0, 0.7338], ["Ca", "2n", 0.2103, 0.5, 0.2394], ["Bi", "1a", 0, 0, 0], ["Sb", "1f", 0, 0.5, 0.5], ["I", "1e", 0.5, 0.5, 0], ["I", "1g", 0.5, 0, 0.5]], "relaxed_in": "r²SCAN+rVV10", "starting_structure": "a calculated one from the Alexandria database"}, "ground_state": {"method": "r²SCAN+rVV10", "program": "dft", "energy_above_hull_meV_per_atom": 23, "magnetic_order": "none"}, "notes_on_the_results": {"notes": ["By Löwdin's projections, Bi's p orbital along the axis of Vzz holds 1.47 electrons, and the two across it 1.44 each on average. These counts move charge from anions to cations, so they compare only between sites with like neighbours, and to about 0.03 electron. In our tests an imbalance of under 0.2 electron followed the gradient poorly."]}, "run_times": {"this_property": ["r²SCAN+rVV10 single point with electric field gradients (8 atoms, 128 k-points, 800 eV cutoff): 93 s on 4 vCPUs (Intel Xeon).", "r²SCAN+rVV10 single point (8 atoms, 128 k-points): 48 s on 4 vCPUs (Intel Xeon).", "Together these used 9.4 vCPU-minutes."]}}